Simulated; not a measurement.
{"formula": "Fe2ZrIn", "space_group": "Pmma", "property": "plasma frequency and Fermi velocity", "method": {"name": "r²SCAN", "program": "The DFT code and BoltzTraP2 26.3.1", "known_error": "In our tests on 28 metals, its plasma frequencies missed the measured ones by 13% in the median and were mostly too high, most of all in the magnets Fe and FeSn, at 1.7 and 2.6 times the measured."}, "notes": ["BoltzTraP2 interpolated the bands from 6251 irreducible k-points. The sums over the Fermi surface are at 300 K, without spin–orbit coupling. The plasma frequency is Drude's, unscreened. All electrons are taken to have one mean free path λ, which isn't calculated. Correlations that make electrons heavier are left out.", "These are the figures of the magnetic order that is given, and can change much with that order.", "The remaining notes are on the crystal's structure and ground state.", "r²SCAN puts the magnetic metals Cr, Fe and Co too low in energy beside many of their compounds, so one that has been made can seem unstable, most of all where that element is among its competing phases.", "r²SCAN can give a metal moments that are too large, or that the real one lacks, and can choose the wrong order."], "values": {"plasma_frequency_eV": 2.59, "rms_fermi_velocity_1e5_m_per_s": 2.88, "resistivity_times_mean_free_path_1e-16_ohm_m2": 23.2, "lowest_plasma_frequency_eV": 1.14, "highest_plasma_frequency_eV": 3.1, "resistivity_times_mean_free_path_along_best_axis_1e-16_ohm_m2": 16.9, "resistivity_times_mean_free_path_along_worst_axis_1e-16_ohm_m2": 88.4}, "structure": {"cell": {"a": 4.937, "b": 3.962, "c": 6.968}, "sites": [["Fe", "2a", 0, 0, 0], ["Fe", "2f", 0.25, 0.5, 0.0956], ["Zr", "2f", 0.25, 0.5, 0.72], ["In", "2e", 0.25, 0, 0.363]], "relaxed_in": "r²SCAN", "starting_structure": "a calculated one from the Alexandria database"}, "ground_state": {"method": "r²SCAN", "program": "dft", "energy_above_hull_meV_per_atom": 75, "magnetic_order": "antiferromagnetic"}, "notes_on_the_results": {"notes": ["The plasma frequency is 3.10 eV along b, 3.03 along a and 1.14 along c, with a root mean square of 2.59. On their own k-mesh, these sums have 0.53 states per eV and atom at the Fermi level.", "The resistivity times λ is 16.9 × 10⁻¹⁶ Ω m² along a, 17.0 along b and 88.4 along c, with a harmonic mean of 23.2."]}, "run_times": {"this_property": ["r²SCAN single point with band energies, 30 runs (16 atoms, 330 k-points, spin-polarised): from 27 s (bands at 64 k-points) to 1.7 min (bands at 446 k-points) on 16 vCPUs, summing to 33 min.", "BoltzTraP2, band interpolation and Boltzmann transport, 5 runs (16 atoms, 16 bands): from 4 s (64 irreducible k-points) to 46 s (2,380 irreducible k-points) on 4 vCPUs (AMD EPYC), summing to 68 s.", "BoltzTraP2, band interpolation and Boltzmann transport (16 atoms, 16 bands, 6,251 irreducible k-points): 2.9 min on 32 vCPUs (AMD EPYC).", "Together these used 11 vCPU-hours."]}}